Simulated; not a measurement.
{"formula": "Ba12Pd5Pt", "space_group": "C2/m", "property": "electric field gradients and quadrupole couplings", "method": {"name": "r²SCAN+rVV10", "program": "our DFT code", "known_error": "These runs use's own PAW data, which differ from the ground state's."}, "notes": ["The gradients are for atoms at rest. Vzz is the tensor's principal value of largest size. A coupling is the size of eQVzz/h, for the isotope's tabulated quadrupole moment Q (Stone, IAEA, INDC(NDS)-0833, 2021). A site's number counts its element's sites in the structure's order.", "Spin–orbit coupling is left out, which can move the gradients at and beside Pt. In our tests it moved some heavy elements' by next to nothing, and Bi's in Bi₂Se₃ by over half.", "We haven't compared a gradient at Pt with measurement, so the known error doesn't cover it."], "caution": "Some of these results are doubtful; see the notes after them.", "structure": {"cell": {"a": 7.912, "b": 13.692, "c": 15.111, "beta": 100.13}, "sites": [["Ba", "4i", 0.132, 0, 0.3856], ["Ba", "4i", 0.2945, 0, 0.8846], ["Ba", "8j", 0.1266, 0.3351, 0.3857], ["Ba", "8j", 0.2055, 0.1667, 0.1154], ["Pd", "2a", 0, 0, 0], ["Pd", "4g", 0, 0.3333, 0], ["Pd", "4h", 0, 0.1667, 0.5], ["Pt", "2d", 0, 0.5, 0.5]], "relaxed_in": "r²SCAN+rVV10", "starting_structure": "a calculated one from the Alexandria database"}, "values": {"sites": {"Ba1": {"Vzz_1e21_V_per_m2": -0.78, "asymmetry": 0.85, "isotope": "137Ba", "quadrupole_coupling_size_MHz": 4.45, "highest_NQR_line_MHz": 2.48}, "Ba2": {"Vzz_1e21_V_per_m2": 1.04, "asymmetry": 0.16, "isotope": "137Ba", "quadrupole_coupling_size_MHz": 5.96, "highest_NQR_line_MHz": 2.99}, "Ba3": {"Vzz_1e21_V_per_m2": -0.74, "asymmetry": 0.95, "isotope": "137Ba", "quadrupole_coupling_size_MHz": 4.2, "highest_NQR_line_MHz": 2.4}, "Ba4": {"Vzz_1e21_V_per_m2": 1.08, "asymmetry": 0.09, "isotope": "137Ba", "quadrupole_coupling_size_MHz": 6.19, "highest_NQR_line_MHz": 3.1}, "Pd1": {"Vzz_1e21_V_per_m2": -1.03, "asymmetry": 0.13, "isotope": "105Pd", "quadrupole_coupling_size_MHz": 16.4, "highest_NQR_line_MHz": 4.9}, "Pd2": {"Vzz_1e21_V_per_m2": -1.02, "asymmetry": 0.03, "isotope": "105Pd", "quadrupole_coupling_size_MHz": 16.2, "highest_NQR_line_MHz": 4.86}, "Pd3": {"Vzz_1e21_V_per_m2": -1.12, "asymmetry": 0.03, "isotope": "105Pd", "quadrupole_coupling_size_MHz": 17.8, "highest_NQR_line_MHz": 5.35}, "Pt": {"Vzz_1e21_V_per_m2": -1.9, "asymmetry": 0.03, "Vzz_axis": "at 56° to its shortest bond (to Ba)"}}}, "ground_state": {"method": "r²SCAN+rVV10", "program": "our DFT code", "energy_above_hull_meV_per_atom": 2, "magnetic_order": "none", "kind_of_order_is_decided_in_this_method": false}, "notes_on_the_results": {"notes": ["At Pt, a coarser mesh of k-points changes the gradient by 5%.", "By Löwdin's projections in our DFT code, Pt's d orbitals hold 9.19 electrons, and dxy + dx²−y² − (dxz + dyz)/2 − dz² is −0.01, with z along the axis of Vzz. These counts move charge from anions to cations, so they compare only between sites with like neighbours, and to about 0.03 electron. A positive imbalance makes Vzz more positive, but uneven p orbitals, which aren't counted, often outweigh it.", "The gradient at Pd1, Pd2, Pd3 and Pt is what is left of large parts that cancel. In our repeats of gradients over 0.3 × 10²¹ V/m² that passed our other checks, our DFT code's and VASP's sizes differed by over a quarter at 3 of 36 sites of Pd.", "At Ba1, Ba2, Ba3, Ba4, Pd1, Pd2 and Pd3, a coarser mesh of k-points may change the gradient by up to a quarter, or by 0.04 × 10²¹ V/m² where it is small.", "Where the asymmetry is near 1, Vzz's sign and axis say little."]}, "run_times": {"this_property": ["Our DFT code, r²SCAN+rVV10 single point with electric field gradients (18 atoms, 256 k-points): 35 s on 16 vCPUs (Intel Xeon).", "Our DFT code, r²SCAN+rVV10 single point with electric field gradients on a coarser k-mesh as a check (18 atoms, 135 k-points): 4.2 min on 4 vCPUs (Intel Xeon).", "Our DFT code, r²SCAN+rVV10 single point (18 atoms, 135 k-points): 58 s on 16 vCPUs (AMD EPYC).", "Together these used 42 vCPU-minutes."]}}